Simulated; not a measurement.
{"formula": "Ga14AlSn", "space_group": "P4/mmm", "property": "orbital make-up of the electronic states", "method": {"name": "r²SCAN, with Löwdin's projections of the states", "program": "our DFT code", "known_error": "In our tests on 61 crystals, our DFT code and VASP agreed within 0.05 eV on a centre and 1 point on a share nine times in ten, but another choice of orbitals often changes a share by 10 to 60% of itself, and typically moves a centre by 0.1 eV, or by 0.3 for an early metal's d and 0.7 for a metal's p."}, "notes": ["Our DFT code projects the states on free atoms' orbitals, made orthogonal by Löwdin's method, and our own script averages over energy, so counts and shares are approximate.", "A shell's centre is the mean energy of the middle 80% of its filled states, over all its element's atoms, and its marks are the means around their 10% and 90% points. Its count includes its share of the bonds, so a formally empty shell has one too.", "Energies are from the Fermi level, and states are counted down to −17 eV. A shell may have gaps between its marks, so its centre is a mean and needn't be a level. Weight in a distant band can pull a mark far out, and the centre too.", "Densities of states are of both spins, and are converged to about 5%, except beside narrow peaks and in dips. Those at the Fermi level are averaged over about 0.1 eV, so beside a steep edge they take in its tail.", "The rest of the states lies in shells that aren't named, such as most elements' outer s, or in no orbital, as between the atoms.", "These states are calculated without spin–orbit coupling, which would split Sn 5p.", "The remaining notes are on the crystal's structure and ground state.", "r²SCAN puts grey tin, the reference for Sn, about 0.1 eV per atom too far below white tin, the metal (against the real difference in Mehl et al., arXiv:2010.07168). So a metal's formation energy can be about 0.1 eV too high for each Sn atom, as our fit to measured intermetallics also finds, with a wide scatter. That changes its energy above the hull only where elemental Sn is a competing phase."], "values": {"filled_shells": {"Ga 4s": {"electrons_per_atom": 1.3, "centre_eV": -5.16, "lower_mark_eV": -10.0, "upper_mark_eV": -1.0}, "Ga 4p": {"electrons_per_atom": 1.8, "centre_eV": -4.45, "lower_mark_eV": -9.5, "upper_mark_eV": -0.8}, "Al 3p": {"electrons_per_atom": 1.7, "centre_eV": -4.51, "lower_mark_eV": -9.6, "upper_mark_eV": -0.8}, "Sn 5s": {"electrons_per_atom": 1.4, "centre_eV": -6.58, "lower_mark_eV": -10.9, "upper_mark_eV": -1.5}, "Sn 5p": {"electrons_per_atom": 2.2, "centre_eV": -4.2, "lower_mark_eV": -8.9, "upper_mark_eV": -0.8}}, "states_at_the_fermi_level_per_eV_per_atom": 0.4, "mean_states_per_eV_per_atom_in_ranges_from_the_fermi_level": {"−1.5 to 0 eV": 0.37, "−0.3 to 0 eV": 0.36, "0 to 0.3 eV": 0.37, "0 to 1.5 eV": 0.4}, "shares_at_the_fermi_level_percent": {"Ga 4p": 56, "Ga 4s": 28, "Sn 5p": 5, "Al 3p": 4, "Sn 5s": 2, "the rest": 5}, "states_at_the_fermi_level_per_eV_per_atom_of_its_element": {"Ga 4s": 0.13, "Ga 4p": 0.26, "Al 3p": 0.23, "Sn 5s": 0.11, "Sn 5p": 0.34}}, "structure": {"cell": {"a": 5.752, "c": 8.899}, "sites": [["Ga", "1a", 0, 0, 0], ["Ga", "1c", 0.5, 0.5, 0], ["Ga", "2e", 0, 0.5, 0.5], ["Ga", "2f", 0, 0.5, 0], ["Ga", "8r", 0.2441, 0.2441, 0.2441], ["Al", "1b", 0, 0, 0.5], ["Sn", "1d", 0.5, 0.5, 0.5]], "relaxed_in": "r²SCAN", "starting_structure": "a calculated one from the Alexandria database"}, "ground_state": {"method": "r²SCAN", "program": "our DFT code", "energy_above_hull_meV_per_atom": 161, "magnetic_order": "none"}, "notes_on_the_results": {"notes": ["Within 1.5 eV of the Fermi level the density of states, per eV and atom and averaged over about 0.1 eV, is highest (0.42) at +1.20 eV. Within 1.5 eV of the Fermi level it is lowest (0.34) at −0.35 eV."]}, "run_times": {"this_property": ["Our DFT code, r²SCAN single point with density of states (16 atoms, 144 k-points, 1,152-point k-mesh for the density of states): 38 s on 16 vCPUs (Intel Xeon)."]}}